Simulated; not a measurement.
{"formula": "C24H24MnN6O4", "space_group": "P-1", "property": "orbital make-up of the electronic states", "method": {"name": "r²SCAN+rVV10, with Löwdin's projections of the states", "program": "our DFT code", "known_error": "In our tests on 61 crystals, our DFT code and VASP agreed within 0.05 eV on a centre and 1 point on a share nine times in ten, but another choice of orbitals often changes a share by 10 to 60% of itself, and typically moves a centre by 0.1 eV, or by 0.3 for an early metal's d and 0.7 for a metal's p."}, "notes": ["Our DFT code projects the states on free atoms' orbitals, made orthogonal by Löwdin's method, and our own script averages over energy, so counts and shares are approximate.", "A shell's centre is the mean energy of the middle 80% of its filled states, over all its element's atoms, and its marks are the means around their 10% and 90% points. Its count includes its share of the bonds, so a formally empty shell has one too.", "Energies are from the valence-band top, and states are counted down to −12 eV. A shell may have gaps between its marks, so its centre is a mean and needn't be a level. Weight in a distant band can pull a mark far out, and the centre too.", "The shares of the highest filled and the lowest empty state are means over any states that are degenerate with them. Those within 0.3 eV can differ, since a flatter band nearby can outweigh that state.", "The rest of the states lies in shells that aren't named, such as most elements' outer s, or in no orbital, as between the atoms. Most metals' empty p shells aren't projected on, so their neighbours' counts and shares take in part of that weight.", "The remaining notes are on the crystal's structure and ground state.", "Without a U, the gap in r²SCAN+rVV10 of a compound with moments on an open d shell can be several times too narrow.", "r²SCAN+rVV10 can choose the wrong magnetic order, or give one to a crystal that really has none."], "caution": "Some of these results are doubtful; see the notes after them.", "values": {"filled_shells": {"N 2p": {"electrons_per_atom": 2.9, "centre_eV": -5.51, "lower_mark_eV": -9.5, "upper_mark_eV": -3.2}, "H 1s": {"electrons_per_atom": 0.6, "centre_eV": -6.66, "lower_mark_eV": -10.1, "upper_mark_eV": -4.3}, "Mn 3d": {"electrons_per_atom": 5.2, "centre_eV": -1.64, "lower_mark_eV": -4.7, "upper_mark_eV": -0.1}, "C 2p": {"electrons_per_atom": 2.6, "centre_eV": -6.12, "lower_mark_eV": -9.8, "upper_mark_eV": -2.6}, "O 2p": {"electrons_per_atom": 4.7, "centre_eV": -4.47, "lower_mark_eV": -8.3, "upper_mark_eV": -1.9}}, "shares_within_0.3_eV_of_the_valence_band_top_percent": {"Mn 3d": 64, "O 2p": 18, "N 2p": 7, "C 2p": 4, "the rest": 6}, "shares_within_0.3_eV_of_the_conduction_band_bottom_percent": {"C 2p": 73, "O 2p": 19, "Mn 3d": 3, "H 1s": 1, "the rest": 4}, "shares_of_the_highest_filled_state_percent": {"Mn 3d": 65, "N 2p": 12, "O 2p": 12, "C 2p": 3, "the rest": 8}, "shares_of_the_lowest_empty_state_percent": {"C 2p": 76, "O 2p": 19, "the rest": 4}}, "structure": {"cell": {"a": 5.023, "b": 9.299, "c": 11.549, "alpha": 93.69, "beta": 93.23, "gamma": 104.06}, "sites": [["N", "2i", 0.1133, 0.0847, 0.8282], ["N", "2i", 0.1126, 0.197, 0.6688], ["N", "2i", 0.3138, 0.1232, 0.6601], ["H", "2i", -0.0664, 0.2035, 0.5036], ["H", "2i", 0.0197, 0.4335, 0.3357], ["H", "2i", 0.1142, 0.6637, 0.3909], ["H", "2i", 0.1715, 0.7814, 0.2047], ["H", "2i", 0.1441, 0.5927, 0.0986], ["H", "2i", 0.2137, 0.3432, 0.1341], ["H", "2i", 0.1954, 0.4985, 0.7612], ["H", "2i", 0.2812, 0.6864, 0.7333], ["H", "2i", 0.2986, 0.1986, 0.2912], ["H", "2i", 0.1864, 0.1242, 0.4221], ["H", "2i", 0.443, 0.989, 0.7835], ["H", "2i", 0.4709, 0.8506, 0.6077], ["Mn", "1a", 0, 0, 0], ["C", "2i", -0.0048, 0.1729, 0.7689], ["C", "2i", 0.0383, 0.2824, 0.5754], ["C", "2i", 0.1953, 0.5746, 0.6929], ["C", "2i", 0.2822, 0.3938, 0.5367], ["C", "2i", 0.3033, 0.5526, 0.0574], ["C", "2i", 0.3061, 0.057, 0.7583], ["C", "2i", 0.3394, 0.4128, 0.0761], ["C", "2i", 0.3548, 0.5377, 0.5934], ["C", "2i", 0.3538, 0.1993, 0.3843], ["C", "2i", 0.4203, 0.7906, 0.9582], ["C", "2i", 0.4261, 0.3542, 0.4439], ["C", "2i", 0.4633, 0.6411, 0.9814], ["O", "2i", 0.1943, 0.8166, 0.9824], ["O", "2i", 0.3884, 0.1204, 0.0868]], "relaxed_in": "r²SCAN+rVV10", "starting_structure": "a measured one from the Crystallography Open Database"}, "ground_state": {"method": "r²SCAN+rVV10", "program": "our DFT code", "energy_above_hull_meV_per_atom": 184, "magnetic_order": "antiferromagnetic"}, "notes_on_the_results": {"notes": ["What a shell has below the lowest energy that is counted, as in the 2s bands of N, O and F, is left out, so its count can be short. That limit may run through a band here, so the marks and centres of H 1s may depend on it.", "The remaining notes are on the crystal's structure and ground state.", "Its volume ends 6% smaller than in the measured structure from which it began."]}, "run_times": {"this_property": ["Our DFT code, r²SCAN+rVV10 single point with density of states (118 atoms, 3×3×3 k-mesh, 210-point k-mesh for the density of states, spin-polarised): 8.9 min on 16 vCPUs (AMD EPYC)."]}}